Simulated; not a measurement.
{"formula": "LiRhCd2", "space_group": "Fm-3m", "property": "orbital make-up of the electronic states", "method": {"name": "r²SCAN, with Löwdin's projections of the states", "program": "our DFT code", "known_error": "In our tests on 61 crystals, our DFT code and VASP agreed within 0.05 eV on a centre and 1 point on a share nine times in ten, but another choice of orbitals often changes a share by 10 to 60% of itself, and typically moves a centre by 0.1 eV, or by 0.3 for an early metal's d and 0.7 for a metal's p."}, "notes": ["Our DFT code projects the states on free atoms' orbitals, made orthogonal by Löwdin's method, and our own script averages over energy, so counts and shares are approximate.", "A shell's centre is the mean energy of the middle 80% of its filled states, over all its element's atoms, and its marks are the means around their 10% and 90% points. Its count includes its share of the bonds, so a formally empty shell has one too.", "In our tests against measurement (in arXiv:1505.05245 and arXiv:2007.11150), r²SCAN put the d states of Zn and Cd 1.6 to 3.2 eV too high.", "Energies are from the Fermi level, and states are counted down to −12 eV, or −17 for Cd 4d. A shell may have gaps between its marks, so its centre is a mean and needn't be a level. Weight in a distant band can pull a mark far out, and the centre too.", "Densities of states are of both spins, and are converged to about 5%, except beside narrow peaks and in dips. Those at the Fermi level are averaged over about 0.1 eV, so beside a steep edge they take in its tail."], "caution": "Some of these results are doubtful; see the notes after them.", "structure": {"cell": {"a": 6.419}, "sites": [["Li", "4a", 0, 0, 0], ["Rh", "4b", 0.5, 0.5, 0.5], ["Cd", "8c", 0.25, 0.25, 0.25]], "relaxed_in": "r²SCAN", "starting_structure": "a calculated one from the Open Quantum Materials Database"}, "values": {"filled_shells": {"Rh 4d": {"electrons_per_atom": 8.9, "centre_eV": -1.78, "lower_mark_eV": -3.3, "upper_mark_eV": -1.0}, "Cd 4d": {"electrons_per_atom": 10.0, "centre_eV": -8.91, "lower_mark_eV": -9.3, "upper_mark_eV": -8.5}}, "states_at_the_fermi_level_per_eV_per_atom": 0.33, "mean_states_per_eV_per_atom_in_ranges_from_the_fermi_level": {"−1.5 to 0 eV": 0.86, "−0.3 to 0 eV": 0.36, "0 to 0.3 eV": 0.34, "0 to 1.5 eV": 0.33}, "shares_at_the_fermi_level_percent": {"Rh 4d": 38, "Cd 4d": 2, "the rest": 61}, "states_at_the_fermi_level_per_eV_per_atom_of_its_element": {"Rh 4d": 0.5, "Cd 4d": 0.01}}, "ground_state": {"method": "r²SCAN", "program": "our DFT code", "energy_above_hull_meV_per_atom": 0, "magnetic_order": "none"}, "notes_on_the_results": {"notes": ["Within 1.5 eV of the Fermi level the density of states, per eV and atom and averaged over about 0.1 eV, is highest (2.79) at −1.30 eV. It stays above half of that from −1.53 to −1.18 eV, which reaches beyond those 1.5 eV. Within 1.5 eV of the Fermi level it is lowest (0.27) at the upper end of that range.", "The rest of the states lies in shells that aren't named, such as most elements' outer s, or in no orbital, as between the atoms. At the Fermi level it is so large that the named shells are a poor description. Most metals' empty p shells aren't projected on, so their neighbours' counts and shares take in part of that weight."]}, "run_times": {"this_property": ["Our DFT code, r²SCAN single point with density of states (4 atoms, 10×10×10 k-mesh, 18×18×18 k-mesh for the density of states): 13 s on 4 vCPUs (Intel Xeon)."]}}